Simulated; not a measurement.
{"formula": "TaPt6Zn", "space_group": "P4/mmm", "property": "plasma frequency and Fermi velocity", "method": {"name": "r²SCAN", "program": "The DFT code and BoltzTraP2 26.3.1", "known_error": "In our tests on 28 metals, its plasma frequencies missed the measured ones by 13% in the median and were mostly too high, most of all in the magnets Fe and FeSn, at 1.7 and 2.6 times the measured."}, "notes": ["BoltzTraP2 interpolated the bands from 1014 irreducible k-points. The sums over the Fermi surface are at 300 K, without spin–orbit coupling. The plasma frequency is Drude's, unscreened. All electrons are taken to have one mean free path λ, which isn't calculated. Correlations that make electrons heavier are left out."], "structure": {"cell": {"a": 3.951, "c": 7.786}, "sites": [["Ta", "1a", 0, 0, 0], ["Pt", "1c", 0.5, 0.5, 0], ["Pt", "1d", 0.5, 0.5, 0.5], ["Pt", "4i", 0, 0.5, 0.2473], ["Zn", "1b", 0, 0, 0.5]], "relaxed_in": "r²SCAN", "starting_structure": "a calculated one from the Alexandria database"}, "values": {"plasma_frequency_eV": 3.43, "rms_fermi_velocity_1e5_m_per_s": 3.75, "resistivity_times_mean_free_path_1e-16_ohm_m2": 17.8, "lowest_plasma_frequency_eV": 3.32, "highest_plasma_frequency_eV": 3.48, "resistivity_times_mean_free_path_along_best_axis_1e-16_ohm_m2": 17.4, "resistivity_times_mean_free_path_along_worst_axis_1e-16_ohm_m2": 18.5}, "ground_state": {"method": "r²SCAN", "program": "dft", "energy_above_hull_meV_per_atom": 0, "magnetic_order": "none"}, "notes_on_the_results": {"notes": ["The plasma frequency is 3.48 eV in the ab plane and 3.32 along c, with a root mean square of 3.43. On their own k-mesh, these sums have 0.49 states per eV and atom at the Fermi level.", "The resistivity times λ is 17.4 × 10⁻¹⁶ Ω m² in the ab plane and 18.5 along c, with a harmonic mean of 17.8."]}, "run_times": {"this_property": ["r²SCAN single point with band energies, 2 runs (8 atoms, 384 k-points): 16 s (bands at 72 k-points) and 20 s (bands at 168 k-points) on 4 vCPUs (AMD EPYC).", "r²SCAN single point with band energies, 5 runs (8 atoms, 384 k-points): from 11 s (bands at 405 k-points) to 20 s (bands at 1,014 k-points) on 16 vCPUs (AMD EPYC), summing to 70 s.", "BoltzTraP2, band interpolation and Boltzmann transport, 4 runs (8 atoms, 8 bands): from 5 s (72 irreducible k-points) to 13 s (1,014 irreducible k-points) on 4 vCPUs (Intel Xeon), summing to 32 s.", "Together these used 23 vCPU-minutes."]}}